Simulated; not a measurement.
{"formula": "BaPdS2", "space_group": "Cmcm", "property": "spin–orbit splittings at the band edges", "method": {"name": "r²SCAN with spin–orbit coupling", "program": "dft", "known_error": "In our tests on 11 semiconductors with no atom heavier than tellurium, r²SCAN's split-off energies were typically 5% under the measured ones (in Carrier and Wei, arXiv:cond-mat/0403409), while its gaps are usually too narrow, and its spin splittings have had only one test against measurement (Sakano et al., arXiv:1205.3005)."}, "notes": ["The bands, and so the gap, were made self-consistent with spin–orbit coupling, with no atom moved.", "The crystal has an inversion, which with time reversal keeps every level twofold, so no band's spins are split."], "caution": "The crystal's structure or ground state is in some doubt; see the notes after the results.", "structure": {"cell": {"a": 6.783, "b": 10.661, "c": 5.6}, "sites": [["Ba", "4c", 0, 0.3497, 0.25], ["Pd", "4a", 0, 0, 0], ["S", "8g", 0.2373, 0.0965, 0.25]], "relaxed_in": "r²SCAN+rVV10", "starting_structure": "a calculated one from the Materials Project"}, "values": {"r²SCAN_gap_without_the_coupling_eV": 0.32, "r²SCAN_gap_with_the_coupling_eV": 0.32, "valence_top_at": "Γ", "conduction_bottom_at": "Γ", "valence_spin_splitting_meV": 0, "valence_spin_splitting_coefficient_α_eV_Å": 0, "conduction_spin_splitting_meV": 0, "conduction_spin_splitting_coefficient_α_eV_Å": 0}, "ground_state": {"method": "r²SCAN+rVV10", "program": "dft", "energy_above_hull_meV_per_atom": 15, "magnetic_order": "none"}, "notes_on_the_results": {"notes": ["Without the coupling, neither edge is a threefold level that lies clear of the other bands, so no split-off energy is given.", "The remaining notes are on the crystal's structure and ground state.", "In r²SCAN+rVV10, a gap as narrow as this crystal's is often half the real one, or less."]}, "run_times": {"this_property": ["r²SCAN single point, 2 runs (8 atoms): 3 s (48 k-points) and 5 s (192 k-points) on 4 vCPUs (AMD EPYC).", "r²SCAN single point with band energies, 2 runs (8 atoms, 120 k-points): 4 s (bands at 4 k-points) and 14 s (bands at 108 k-points) on 4 vCPUs.", "r²SCAN+SOC single point with band energies (8 atoms, 72 k-points, with a search for the band edges): 58 s on 16 vCPUs (AMD EPYC).", "Together these used 17 vCPU-minutes."]}}